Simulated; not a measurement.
{"formula": "Cs2TiS3", "space_group": "Cmcm", "property": "electric field gradients and quadrupole couplings", "method": {"name": "r²SCAN+rVV10", "program": "dft", "known_error": "In our tests on 74 crystals, 83 quadrupole couplings of various elements lay typically 10% from the measured ones, and within 25% four times in five, though small ones can be far off."}, "notes": ["The gradients are for atoms at rest. Vzz is the tensor's principal value of largest size. A coupling is the size of eQVzz/h, for the isotope's tabulated quadrupole moment Q (Stone, IAEA, INDC(NDS)-0833, 2021). A site's number counts its element's sites in the structure's order.", "The remaining notes are on the crystal's structure and ground state.", "The gap in r²SCAN+rVV10 is typically 20 to 30% too narrow, by our tests."], "caution": "Some of these results are doubtful; see the notes after them.", "structure": {"cell": {"a": 12.481, "b": 9.032, "c": 6.523}, "sites": [["Cs", "8g", 0.1552, 0.1609, 0.25], ["Ti", "4c", 0, 0.5786, 0.25], ["S", "4c", 0, 0.8254, 0.25], ["S", "8e", 0.3712, 0, 0]], "relaxed_in": "r²SCAN+rVV10", "starting_structure": "a calculated one from the Materials Project"}, "values": {"sites": {"Cs": {"Vzz_1e21_V_per_m2": -5.92, "asymmetry": 0.74, "isotope": "133Cs", "quadrupole_coupling_size_MHz": 0.491, "highest_NQR_line_MHz": 0.099}, "Ti": {"Vzz_1e21_V_per_m2": -1.26, "asymmetry": 0.95, "Vzz_axis": "along a", "isotope": "49Ti", "quadrupole_coupling_size_MHz": 7.55, "highest_NQR_line_MHz": 1.46}, "S1": {"Vzz_1e21_V_per_m2": -0.66, "asymmetry": 0.04, "isotope": "33S", "quadrupole_coupling_size_MHz": 1.1, "highest_NQR_line_MHz": 0.552}, "S2": {"Vzz_1e21_V_per_m2": -2.16, "asymmetry": 0.72, "isotope": "33S", "quadrupole_coupling_size_MHz": 3.63, "highest_NQR_line_MHz": 1.96}}}, "ground_state": {"method": "r²SCAN+rVV10", "program": "dft", "energy_above_hull_meV_per_atom": 0, "magnetic_order": "none"}, "notes_on_the_results": {"notes": ["Where the asymmetry is near 1, Vzz's sign and axis say little."]}, "run_times": {"this_property": ["r²SCAN+rVV10 single point with electric field gradients (12 atoms, 96 k-points): 36 s on 4 vCPUs (Intel Xeon)."]}}